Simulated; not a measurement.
{"formula": "ZnTiN2", "space_group": "I-42d", "property": "orbital make-up of the electronic states", "method": {"name": "r²SCAN, with Löwdin's projections of the states", "program": "our DFT code", "known_error": "In our tests on 61 crystals, our DFT code and VASP agreed within 0.05 eV on a centre and 1 point on a share nine times in ten, but another choice of orbitals often changes a share by 10 to 60% of itself, and typically moves a centre by 0.1 eV, or by 0.3 for an early metal's d and 0.7 for a metal's p."}, "notes": ["Our DFT code projects the states on free atoms' orbitals, made orthogonal by Löwdin's method, and our own script averages over energy, so counts and shares are approximate.", "A shell's centre is the mean energy of the middle 80% of its filled states, over all its element's atoms, and its marks are the means around their 10% and 90% points. Its count includes its share of the bonds, so a formally empty shell has one too.", "What a shell has below the lowest energy that is counted, as in the 2s bands of N, O and F, is left out, so its count can be short.", "In our tests against measurement (in arXiv:1505.05245 and arXiv:2007.11150), r²SCAN put the d states of Zn and Cd 1.6 to 3.2 eV too high.", "Energies are from the valence-band top, and states are counted down to −12 eV, or −17 for Zn 3d. A shell may have gaps between its marks, so its centre is a mean and needn't be a level. Weight in a distant band can pull a mark far out, and the centre too.", "The shares of the highest filled and the lowest empty state are means over any states that are degenerate with them. Those within 0.3 eV can differ, since a flatter band nearby can outweigh that state.", "The rest of the states lies in shells that aren't named, such as most elements' outer s, or in no orbital, as between the atoms. Most metals' empty p shells aren't projected on, so their neighbours' counts and shares take in part of that weight.", "The remaining notes are on the crystal's structure and ground state.", "The gap in r²SCAN is typically 20 to 30% too narrow, by our tests."], "structure": {"cell": {"a": 4.576, "c": 9.133}, "sites": [["Zn", "4a", 0, 0, 0], ["Ti", "4b", 0, 0, 0.5], ["N", "8d", 0.2726, 0.25, 0.125]], "relaxed_in": "r²SCAN", "starting_structure": "a calculated one from the Alexandria database"}, "values": {"filled_shells": {"Zn 3d": {"electrons_per_atom": 9.9, "centre_eV": -5.33, "lower_mark_eV": -5.7, "upper_mark_eV": -3.6}, "Ti 3d": {"electrons_per_atom": 2.2, "centre_eV": -2.26, "lower_mark_eV": -4.5, "upper_mark_eV": -0.8}, "N 2p": {"electrons_per_atom": 4.4, "centre_eV": -2.15, "lower_mark_eV": -4.9, "upper_mark_eV": -0.5}}, "shares_within_0.3_eV_of_the_valence_band_top_percent": {"N 2p": 77, "Zn 3d": 10, "Ti 3d": 9, "the rest": 4}, "shares_within_0.3_eV_of_the_conduction_band_bottom_percent": {"Ti 3d": 79, "N 2p": 3, "Zn 3d": 1, "the rest": 18}, "shares_of_the_highest_filled_state_percent": {"N 2p": 83, "Zn 3d": 10, "Ti 3d": 3, "the rest": 4}, "shares_of_the_lowest_empty_state_percent": {"Ti 3d": 81, "Zn 3d": 1, "the rest": 18}}, "ground_state": {"method": "r²SCAN", "program": "our DFT code", "energy_above_hull_meV_per_atom": 11, "magnetic_order": "none"}, "notes_on_the_results": {"notes": ["The remaining notes are on the crystal's structure and ground state.", "The crystal lies 11 meV per atom above another structure of this formula, one from the Materials Project in space group Pna2_1."]}, "run_times": {"this_property": ["Our DFT code, r²SCAN single point with density of states (8 atoms, 6×6×6 k-mesh, 14×14×14 k-mesh for the density of states): 18 s on 16 vCPUs (AMD EPYC)."]}}